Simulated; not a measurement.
{"formula": "Li8PuS6", "space_group": "R-3", "property": "orbital make-up of the electronic states", "method": {"name": "r²SCAN, with Löwdin's projections of the states", "program": "our DFT code", "known_error": "In our tests on 61 crystals, our DFT code and VASP agreed within 0.05 eV on a centre and 1 point on a share nine times in ten, but another choice of orbitals often changes a share by 10 to 60% of itself, and typically moves a centre by 0.1 eV, or by 0.3 for an early metal's d and 0.7 for a metal's p."}, "notes": ["Our DFT code projects the states on free atoms' orbitals, made orthogonal by Löwdin's method, and our own script averages over energy, so counts and shares are approximate.", "A shell's centre is the mean energy of the middle 80% of its filled states, over all its element's atoms, and its marks are the means around their 10% and 90% points. Its count includes its share of the bonds, so a formally empty shell has one too.", "Energies are from the valence-band top, and states are counted down to −12 eV, or −17 for Pu 6d and S 3p. A shell may have gaps between its marks, so its centre is a mean and needn't be a level. Weight in a distant band can pull a mark far out, and the centre too.", "In reality the 5f states of Pu are much changed by spin–orbit coupling and by correlation, which are left out, so their figures are only a rough guide.", "The shares of the highest filled and the lowest empty state are means over any states that are degenerate with them. Those within 0.3 eV can differ, since a flatter band nearby can outweigh that state.", "The rest of the states lies in shells that aren't named, such as most elements' outer s, or in no orbital, as between the atoms. Most metals' empty p shells aren't projected on, so their neighbours' counts and shares take in part of that weight.", "The d shell of Pu is wide enough to take in part of the neighbours' states, so its weight in the filled states can be too high.", "The remaining notes are on the crystal's structure and ground state.", "A partly filled 5f shell has several states in r²SCAN, and a calculation can end in one that is up to 0.1 eV per atom above the lowest, with another gap and another ranking of the magnetic orders.", "r²SCAN puts the filled 5f levels of plutonium too high and the empty ones too low, so the real gap may be much wider than r²SCAN's.", "r²SCAN can choose the wrong magnetic order, or give one to a crystal that really has none."], "caution": "The crystal's structure or ground state is in some doubt; see the notes after the results.", "structure": {"cell": {"a": 6.839, "c": 19.157}, "sites": [["Li", "6c", 0, 0, 0.3379], ["Li", "18f", 0.0092, 0.3528, 0.8773], ["Pu", "3a", 0, 0, 0], ["S", "18f", 0.0061, 0.3255, 0.081]], "relaxed_in": "r²SCAN", "starting_structure": "a calculated one from the Alexandria database"}, "values": {"filled_shells": {"Pu 6d": {"electrons_per_atom": 2.5, "centre_eV": null, "lower_mark_eV": null, "upper_mark_eV": -1.7}, "Pu 5f": {"electrons_per_atom": 5.0, "centre_eV": -1.26, "lower_mark_eV": -2.1, "upper_mark_eV": -0.3}, "S 3p": {"electrons_per_atom": 5.1, "centre_eV": -1.8, "lower_mark_eV": -3.0, "upper_mark_eV": -0.7}}, "shares_within_0.3_eV_of_the_valence_band_top_percent": {"Pu 5f": 51, "S 3p": 46, "the rest": 3}, "shares_within_0.3_eV_of_the_conduction_band_bottom_percent": {"Pu 5f": 82, "S 3p": 15, "the rest": 3}, "shares_of_the_highest_filled_state_percent": {"Pu 5f": 56, "S 3p": 43, "the rest": 1}, "shares_of_the_lowest_empty_state_percent": {"Pu 5f": 87, "S 3p": 10, "the rest": 3}, "other_spins_edge_below_the_valence_band_top_eV": 0.6, "other_spins_edge_above_the_conduction_band_bottom_eV": 1.16, "top_and_bottom_have_opposite_spins": false}, "ground_state": {"method": "r²SCAN", "program": "our DFT code", "energy_above_hull_meV_per_atom": 6, "magnetic_order": "ferromagnetic", "kind_of_order_is_decided_in_this_method": false}, "notes_on_the_results": {"notes": ["Part of Pu 6d lies far down, among the s bands, which pull its lower mark down to −11.6 eV, and can pull its centre too, which comes out at −4.39 eV, so neither is given as a value.", "The remaining notes are on the crystal's structure and ground state.", "The ground state's moments on plutonium are the spins alone, without the orbital moments that spin–orbit coupling brings. The real moments on plutonium, and their order, may be quite different, or they may vanish.", "The magnetic order is undecided, since the lowest states are too close to rank with confidence.", "The gap depends on the order: in r²SCAN and on the same k-points, another state, with opposed spins and no net moment, has a gap that is 0.12 eV wider.", "A distortion to a lower symmetry strains the crystal by up to 0.4% and shifts atoms by up to 0.01 Å, which is averaged out in the structure that is given."]}, "run_times": {"this_property": ["Our DFT code, r²SCAN single point with density of states (30 atoms, 75 k-points, 405-point k-mesh for the density of states, spin-polarised): 9.1 min on 16 vCPUs (Intel Xeon)."]}}